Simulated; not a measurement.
{"formula": "Pb", "space_group": "Fm-3m", "property": "the elastic constants, and the bulk, shear and Young's moduli", "method": {"name": "small strains, starting from the crystal as relaxed in PBE", "program": "our DFT code", "run_in": "PBE", "as_run": ["Our DFT code strained the relaxed crystal, in PBE."], "in_general": "The cell is strained slightly along each independent direction, its atoms are relaxed, and the elastic constants are read from the stresses, in the ground state's own method and magnetic order. The moduli are Hill's means for a dense polycrystal at 0 K. They say how a perfect crystal gives at first, and nothing of when it yields or breaks. Our DFT code, VASP or ABINIT gives the forces and stresses, and our own scripts fit the constants to them. Outside our DFT code they also relax the atoms, and they correct VASP's stress for its cutoff."}, "notes": ["Our DFT code strained the relaxed crystal, in PBE."], "structure": {"cell": {"a": 5.041}, "sites": [["Pb", "4a", 0, 0, 0]], "relaxed_in": "PBE", "starting_structure": "a measured one from the Crystallography Open Database"}, "values": {"bulk_modulus_in_GPa": 40, "shear_modulus_in_GPa": 11, "Young's_modulus_in_GPa": 30}, "notes_on_the_results": {"notes": ["Elastic constants in GPa (atoms relaxed under strains of about 2%): C₁₁ = 47.7, C₁₂ = 35.9, C₄₄ = 16.8.", "A polycrystal, by Hill's mean: bulk modulus 39.8 GPa, shear modulus 11.1 GPa, Young's modulus 30.4 GPa, Poisson's ratio 0.37."]}, "run_times": {"this_calculation": ["Our DFT code, PBE relaxation in a fixed cell for the elastic constants, 2 runs (1 atom, 23×23×23 k-mesh, 1 step): 6 to 17 s each on 4 vCPUs."]}}